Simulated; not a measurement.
{"formula": "ZrS3", "space_group": "P2_1/m", "property": "relaxed structure and ground state", "method": {"name": "PBE0", "program": "dft", "in_general": "The crystal is relaxed with density functional theory in a plane-wave PAW code, using PBE0, a hybrid functional with a quarter of exact exchange, with spin. DFT starts from a learned potential's guess (PET-MAD or PET-OMat) where that lies near the starting structure, and from the starting structure too where the guess goes far. A few collinear magnetic orders are tried wherever a moment survives, and the relaxation keeps the starting symmetry unless such an order lowers it. All this is at 0 K, for perfectly ordered crystals, without zero-point energy, spin–orbit coupling, a Hubbard U or long-range dispersion forces. Here r²SCAN relaxes each crystal first and searches its magnetic orders. PBE0 then relaxes it again on a coarser k-mesh, and its energy is corrected to the usual mesh by the change that r²SCAN shows between the two. In HSE06, where we tested it, that leaves an error of about 2 meV per atom in an insulator, and up to 20 in a metal. Where both functionals give a crystal no moments and a gap of over 0.15 eV, and r²SCAN shows that the coarser mesh displaces its structure, that is corrected in the same way."}, "structure": {"cell": {"a": 5.172, "b": 3.633, "c": 9.701, "beta": 96.67}, "sites": [["Zr", "2e", 0.2189, 0.25, 0.3572], ["S", "2e", 0.0149, 0.25, 0.8049], ["S", "2e", 0.617, 0.25, 0.8043], ["S", "2e", 0.7392, 0.25, 0.45]], "relaxed_in": "PBE0", "starting_structure": "a calculated one from the Materials Project", "before_relaxation": {"space_group": "P2_1/m", "cell": {"a": 5.178, "b": 3.652, "c": 9.198, "beta": 97.42}, "sites": [["Zr", "2e", 0.2152, 0.25, 0.3482], ["S", "2e", 0.0234, 0.25, 0.8238], ["S", "2e", 0.6257, 0.25, 0.8241], ["S", "2e", 0.7379, 0.25, 0.4472]]}}, "values": {"volume_Å3_per_atom": 22.63, "density_g_per_cm3": 3.44, "formation_energy_eV_per_atom": -1.394, "band_gap_eV": 2.68, "least_direct_gap_eV": 2.7, "magnetic_order": "none"}, "notes_on_the_results": {"notes": ["Relaxed ZrS₃: space group P2_1/m, 8 atoms in the primitive cell, 22.63 Å³ per atom, 3.44 g/cm³", "Neighbours: Zr has 8 S (4 at 2.60, 2 at 2.61 and 2 at 2.74 Å). S1 has 1 S at 2.06 Å and 2 Zr at 2.61 Å. S2 has 1 S at 2.06 Å and 2 Zr at 2.60 Å. S3 has 4 Zr (2 at 2.60 and 2 at 2.74 Å). The shortest Zr–Zr distance is 3.63 Å.", "The strongest bonds, judged by their lengths, form layers, and the shortest contact between those is S–S at 4.22 Å.", "Formation energy: −1.394 eV per atom, from hcp Zr (space group P6_3/mmc) and orthorhombic S₈ (space group Fddd).", "Magnetism: no moments.", "r²SCAN had relaxed the crystal to 21.69 Å³ per atom.", "Band gap (PBE0): 2.68 eV, indirect, from Γ to the zone-boundary point k = (0, 0, 0.5). The least direct gap is 2.70 eV, at the zone-boundary point k = (0, 0, 0.5). On this structure r²SCAN's gap is 1.47 eV, and its least direct gap is 1.49 eV. Here k is in the reciprocal axes of the conventional cell."]}, "run_times": {"this_calculation": ["r²SCAN single point, 3 runs (8 atoms): from 3 s (32 k-points) to 6 s (210 k-points) on 4 vCPUs (AMD EPYC), summing to 15 s.", "r²SCAN relaxation (8 atoms, 60 k-points, 6 steps): 13 s on 4 vCPUs (AMD EPYC).", "r²SCAN relaxation (8 atoms, 210 k-points, 2 steps): 5 s on 16 vCPUs (AMD EPYC).", "PBE0 relaxation (8 atoms, 32 k-points, 9 steps): 44 s on 16 vCPUs (Intel Xeon).", "r²SCAN single point with band energies, 3 runs (8 atoms, 60 k-points): from 4 s (bands at 10 k-points) to 9 s (bands at 111 k-points) on 4 vCPUs (AMD EPYC), summing to 18 s.", "PBE0 single point with band energies (8 atoms, 96 k-points, bands at 1 k-point): 16 s on 16 vCPUs (AMD EPYC).", "Together these used 20 vCPU-minutes."]}}